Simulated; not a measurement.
{"material": "amorphous Nb₀.₉Sm₀.₁O₁.₇₅N₀.₄₄ on monolayer WSe₂", "family": "amorphous insulators on monolayer channels", "design": {"channel": "WSe2", "host": "Nb", "guest": "Sm", "share": 0.1, "nitrogen": 0.2}, "what": "one cell of amorphous Nb₀.₉Sm₀.₁O₁.₇₅N₀.₄₄", "formula": "Nb29Sm3N14O56", "method": "Quenched from the melt with the learned potential PET-MAD, which also gave the vibrations, and relaxed with its cell in r²SCAN (our DFT code). The gap with vibrations is from one snapshot, so its difference from the gap at rest is noisy. A gap is at Γ. It passes over one filled level for every 20 anions, and up to as many empty ones that are spread over fewer than ten atoms. The optical permittivity is from r²SCAN in VASP.", "check_against_measurements": {"summary": "This method failed its check, against 20 barriers for holes by photoemission on MoS₂ and WS₂ of one or more layers. A change of insulator was 1.31 eV off (root mean square), where 0.5 was allowed and predicting no change gives 1.28. The values were 1.0 eV off, and the worst, one each of TiO₂ and ZnO, 2.5 eV. Three changes of channel on silica were 0.95 eV off, against 0.57. Six conduction edges by internal photoemission were from 0.4 eV too low to 1.4 eV too high. These figures are from before hydrogen was tethered to the anions in the melt. The channel's gap, which the barrier for electrons subtracts, is unchecked, as are the density, the permittivity and the bonds.", "properties": {}}, "known_limit": "Where our DFT code holds a lanthanide's 4f shell in the core, it uses pslibrary's PAW files with an added f projector. That projector was set by agreement with VASP, so a repeat in VASP isn't wholly independent.", "caveats": ["The learned potential treated Sm as Y. DFT has Sm with its 4f shell in the core, so the edges leave out any 4f levels.", "By our own rule, a cell is partly crystallised if its cations' strongest Bragg peak is over half a perfect crystal's. Glassy ones have 0.15 to 0.4 of it, and some lie between.", "The hybrid's gaps of these glasses can miss those of real films by about 2 eV either way. Silica's is 9.9 eV against a measured 8.9 (Afanas'ev and Stesmans, 2000)."], "quench_ps": 14.4, "partly_crystallised": false, "gap_ev": {"r2scan": 2.941, "hse06": 3.758, "dielectric_dependent_pbe0": 4.088, "dielectric_dependent_pbe0_with_vibrations": 3.85}, "cations": {"Nb": {"anions_around": 5.31, "median_bond_angstrom": 1.955}, "Sm": {"anions_around": 7.0, "median_bond_angstrom": 2.478}}, "largest_force_left_ev_angstrom": 0.026, "structure_from_learned_potential": {"lattice_angstrom": [[11.801, 0.0, 0.0], [0.0, 11.801, 0.0], [0.0, 0.0, 11.801]], "sites_fractional": [["O", 0.1139, 0.8981, 0.6234], ["Nb", 0.1118, 0.2456, 0.4253], ["Nb", 0.1854, 0.9511, 0.5017], ["O", 0.6893, 0.7974, 0.331], ["Nb", 0.5903, 0.0978, 0.2803], ["O", 0.7418, 0.1059, 0.0765], ["O", 0.5779, 0.1548, 0.9188], ["Nb", 0.6834, 0.5378, 0.0988], ["O", 0.0674, 0.6495, 0.9851], ["O", 0.2852, 0.4826, 0.6602], ["Nb", 0.8014, 0.2578, 0.0631], ["O", 0.5732, 0.9733, 0.6081], ["O", 0.1217, 0.4016, 0.3679], ["O", 0.1113, 0.2125, 0.2561], ["O", 0.6626, 0.6862, 0.0186], ["Nb", 0.0846, 0.1047, 0.9306], ["O", 0.5069, 0.9245, 0.9114], ["N", 0.4375, 0.7882, 0.2914], ["Nb", 0.3832, 0.9189, 0.2182], ["N", 0.5252, 0.0168, 0.144], ["O", 0.5604, 0.106, 0.4463], ["Nb", 0.6869, 0.0847, 0.5565], ["O", 0.0546, 0.1956, 0.7993], ["O", 0.8786, 0.7644, 0.4591], ["N", 0.9215, 0.9075, 0.2559], ["O", 0.7184, 0.0186, 0.3099], ["O", 0.8842, 0.2674, 0.2099], ["O", 0.244, 0.678, 0.5603], ["O", 0.1606, 0.2427, 0.0143], ["O", 0.0197, 0.9626, 0.8891], ["Nb", 0.0663, 0.789, 0.894], ["Sm", 0.6316, 0.4076, 0.5272], ["Sm", 0.0548, 0.7214, 0.5712], ["N", 0.6, 0.5738, 0.2348], ["O", 0.7176, 0.9062, 0.9965], ["O", 0.725, 0.2351, 0.4948], ["O", 0.9628, 0.393, 0.7108], ["Nb", 0.3221, 0.7266, 0.4085], ["O", 0.0628, 0.8701, 0.0787], ["Nb", 0.5767, 0.6733, 0.3526], ["O", 0.0777, 0.4544, 0.145], ["O", 0.125, 0.2952, 0.5828], ["N", 0.878, 0.5886, 0.6138], ["O", 0.3041, 0.0697, 0.5606], ["O", 0.6967, 0.3629, 0.0972], ["Nb", 0.0147, 0.5007, 0.9839], ["Nb", 0.8442, 0.4908, 0.7384], ["O", 0.7862, 0.2579, 0.898], ["O", 0.804, 0.9871, 0.5114], ["Nb", 0.6569, 0.2533, 0.808], ["Nb", 0.1013, 0.5403, 0.294], ["O", 0.3727, 0.9558, 0.7622], ["Nb", 0.3979, 0.3596, 0.6795], ["Sm", 0.8894, 0.9554, 0.0605], ["N", 0.6938, 0.1455, 0.7035], ["Nb", 0.5166, 0.8923, 0.7288], ["O", 0.4423, 0.6056, 0.8035], ["O", 0.5999, 0.4857, 0.9531], ["Nb", 0.386, 0.6133, 0.6354], ["O", 0.2388, 0.6109, 0.3182], ["N", 0.5023, 0.4932, 0.6345], ["N", 0.7042, 0.4056, 0.7172], ["N", 0.6726, 0.6015, 0.4665], ["N", 0.2247, 0.8042, 0.878], ["Nb", 0.735, 0.7593, 0.9014], ["Nb", 0.8343, 0.5946, 0.4638], ["O", 0.4147, 0.0664, 0.3161], ["O", 0.0302, 0.7291, 0.7576], ["Nb", 0.5758, 0.5203, 0.8029], ["O", 0.1108, 0.0802, 0.4444], ["Nb", 0.6015, 0.0208, 0.0048], ["Nb", 0.3904, 0.154, 0.4673], ["O", 0.3272, 0.8759, 0.4731], ["Nb", 0.0548, 0.2679, 0.124], ["Nb", 0.1177, 0.3265, 0.7398], ["Nb", 0.3228, 0.9179, 0.9159], ["O", 0.2715, 0.2865, 0.7609], ["O", 0.2338, 0.0431, 0.9529], ["N", 0.4605, 0.2779, 0.5574], ["O", 0.107, 0.4381, 0.8737], ["Nb", 0.8122, 0.2861, 0.3607], ["O", 0.9505, 0.2408, 0.4274], ["N", 0.4413, 0.6401, 0.4673], ["Nb", 0.8131, 0.8856, 0.3741], ["N", 0.803, 0.433, 0.4008], ["N", 0.979, 0.129, 0.0499], ["O", 0.8884, 0.5322, 0.8889], ["O", 0.5067, 0.3439, 0.8017], ["Nb", 0.0719, 0.8408, 0.234], ["O", 0.0047, 0.5876, 0.4117], ["O", 0.361, 0.8695, 0.0695], ["O", 0.2814, 0.2425, 0.4024], ["O", 0.8842, 0.787, 0.9364], ["O", 0.7039, 0.624, 0.7967], ["O", 0.6655, 0.8461, 0.785], ["O", 0.6535, 0.2407, 0.279], ["O", 0.225, 0.9181, 0.2488], ["O", 0.9372, 0.3509, 0.0207], ["O", 0.1168, 0.8236, 0.4127], ["O", 0.8315, 0.5517, 0.1183], ["O", 0.4623, 0.7639, 0.6653], ["O", 0.0529, 0.6887, 0.2185]]}, "structure_after_r2scan": {"lattice_angstrom": [[11.875, -0.15, 0.247], [-0.15, 11.788, -0.349], [0.247, -0.349, 11.649]], "sites_fractional": [["O", 0.1012, 0.9064, 0.631], ["Nb", 0.1152, 0.2473, 0.4258], ["Nb", 0.1735, 0.9573, 0.5072], ["O", 0.6925, 0.796, 0.3319], ["Nb", 0.591, 0.094, 0.2959], ["O", 0.7509, 0.1076, 0.0696], ["O", 0.5735, 0.1706, 0.9421], ["Nb", 0.688, 0.5404, 0.089], ["O", 0.0669, 0.6469, 0.984], ["O", 0.2825, 0.497, 0.672], ["Nb", 0.8044, 0.2625, 0.0489], ["O", 0.5953, 0.9374, 0.5723], ["O", 0.1366, 0.4054, 0.3646], ["O", 0.1094, 0.2152, 0.2472], ["O", 0.6814, 0.6867, 0.0216], ["Nb", 0.0963, 0.1038, 0.9213], ["O", 0.5221, 0.9353, 0.9033], ["N", 0.4421, 0.7856, 0.2898], ["Nb", 0.3892, 0.9118, 0.2161], ["N", 0.5362, 0.0147, 0.1512], ["O", 0.5506, 0.1129, 0.4648], ["Nb", 0.686, 0.0804, 0.5546], ["O", 0.0469, 0.1875, 0.7973], ["O", 0.874, 0.7616, 0.4608], ["N", 0.9271, 0.9063, 0.2644], ["O", 0.7154, 0.0175, 0.3328], ["O", 0.8827, 0.2627, 0.2034], ["O", 0.2487, 0.6822, 0.5633], ["O", 0.1666, 0.2441, 0.0051], ["O", 0.0373, 0.9528, 0.8893], ["Nb", 0.0839, 0.7857, 0.8954], ["Sm", 0.6173, 0.3987, 0.5151], ["Sm", 0.0519, 0.7169, 0.5728], ["N", 0.6025, 0.5723, 0.2248], ["O", 0.7189, 0.9067, 0.9942], ["O", 0.7339, 0.2274, 0.4994], ["O", 0.9453, 0.3778, 0.7015], ["Nb", 0.3266, 0.7296, 0.4129], ["O", 0.0682, 0.86, 0.0782], ["Nb", 0.5808, 0.6762, 0.3528], ["O", 0.0694, 0.4518, 0.1471], ["O", 0.1256, 0.3074, 0.5769], ["N", 0.8682, 0.5839, 0.6147], ["O", 0.2878, 0.0801, 0.5719], ["O", 0.7067, 0.3686, 0.1022], ["Nb", 0.9822, 0.5164, 0.0023], ["Nb", 0.831, 0.4813, 0.7329], ["O", 0.7727, 0.2643, 0.8859], ["O", 0.8186, 0.9941, 0.5194], ["Nb", 0.6342, 0.255, 0.8125], ["Nb", 0.1066, 0.5364, 0.2957], ["O", 0.3979, 0.9676, 0.7544], ["Nb", 0.3798, 0.3687, 0.6891], ["Sm", 0.8965, 0.953, 0.0621], ["N", 0.6511, 0.1283, 0.7088], ["Nb", 0.5403, 0.8994, 0.7178], ["O", 0.4381, 0.6084, 0.822], ["O", 0.6011, 0.4816, 0.9589], ["Nb", 0.388, 0.6205, 0.6399], ["O", 0.2417, 0.6177, 0.3172], ["N", 0.4993, 0.5015, 0.6403], ["N", 0.69, 0.3963, 0.7133], ["N", 0.6672, 0.6003, 0.4626], ["N", 0.2405, 0.804, 0.8674], ["Nb", 0.7406, 0.7651, 0.8952], ["Nb", 0.8273, 0.5926, 0.4636], ["O", 0.4182, 0.0544, 0.3245], ["O", 0.0438, 0.7135, 0.7622], ["Nb", 0.5643, 0.5234, 0.8074], ["O", 0.1048, 0.0827, 0.4461], ["Nb", 0.609, 0.0296, 0.0081], ["Nb", 0.3798, 0.1536, 0.4729], ["O", 0.3169, 0.8817, 0.4774], ["Nb", 0.0574, 0.2706, 0.1195], ["Nb", 0.0947, 0.3296, 0.7482], ["Nb", 0.3387, 0.9233, 0.9067], ["O", 0.2537, 0.2941, 0.7587], ["O", 0.2471, 0.044, 0.9466], ["N", 0.4396, 0.2887, 0.5572], ["O", 0.0826, 0.4365, 0.8708], ["Nb", 0.8183, 0.281, 0.3594], ["O", 0.9543, 0.2478, 0.4238], ["N", 0.4454, 0.6471, 0.4701], ["Nb", 0.818, 0.8855, 0.3849], ["N", 0.8027, 0.4308, 0.398], ["N", 0.9864, 0.1282, 0.0404], ["O", 0.8758, 0.5259, 0.8843], ["O", 0.49, 0.3494, 0.807], ["Nb", 0.0763, 0.8345, 0.2348], ["O", 0.001, 0.5836, 0.4104], ["O", 0.3746, 0.8734, 0.0596], ["O", 0.2809, 0.2306, 0.3917], ["O", 0.8887, 0.7855, 0.9236], ["O", 0.6961, 0.6214, 0.7965], ["O", 0.6817, 0.8475, 0.7744], ["O", 0.6494, 0.2397, 0.2924], ["O", 0.2311, 0.907, 0.247], ["O", 0.9399, 0.3452, 0.0127], ["O", 0.11, 0.8282, 0.4134], ["O", 0.8518, 0.554, 0.1048], ["O", 0.4722, 0.7627, 0.6838], ["O", 0.0562, 0.6824, 0.2188]]}, "run_times": ["r²SCAN and HSE06 on the channel in our DFT code, 2 runs (3 to 12 atoms): 24 to 45 s each on 16 vCPUs (AMD EPYC, Intel Xeon).", "melt, quench and vibrations of the glass with PET-MAD, 6 runs (102 atoms): 1,970 to 2,601 s each on 4 vCPUs (AMD EPYC).", "r²SCAN relaxation of the glass in our DFT code, 5 runs (102 atoms): 301 to 576 s each on 16 vCPUs (AMD EPYC).", "levels of the glass in our DFT code, once with HSE06 and twice with dielectric-dependent PBE0, 5 runs (102 atoms): 281 to 441 s each on 16 vCPUs (AMD EPYC, Intel Xeon).", "r²SCAN relaxation of the glass in our DFT code, with no result: 318 s on 16 vCPUs (AMD EPYC).", "melt and quench of the film with PET-MAD, 16 runs (132 atoms): 1,771 to 2,637 s each on 4 vCPUs (AMD EPYC).", "relaxation of the sheet on the film with PET-MAD and D3, 16 runs (168 atoms): 226 to 807 s each on 4 vCPUs (AMD EPYC, Intel Xeon).", "r²SCAN+rVV10 relaxation of the stack in our DFT code, 16 runs (168 atoms): 99 to 246 s each on 16 vCPUs (AMD EPYC, Intel Xeon)."]}